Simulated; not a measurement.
{"material": "amorphous SiO₂/largely crystalline HfO₂ with an oxide layer of 50% V and 50% Zr", "family": "dipole layers between amorphous silica and largely crystalline hafnia", "design": {"dopant": "V", "codopant": "Zr", "share": 50}, "added_cations_1e14_per_cm2": {"V": 3.63, "Zr": 3.63}, "method": "Learned potentials made this structure. NEP89 quenched the two films, and PET-MAD relaxed them, and then, with every mass set to 25 u, melted the middle of the stack at 5000 K, held it at 3200 K for 4.5 ps, cooled it to 1400 K in 9 ps and then to 100 K, and relaxed it. r²SCAN at 500 eV (PAW, Γ point, dipole correction) then relaxed it for up to 12 steps, towards 0.12 eV/Å. Atoms tagged 0 stayed where the potentials put them, and those tagged 2 moved as one body. The undoped stacks' and crystalline oxides' values were calculated beforehand in the DFT code, with the same PAW files. A threshold shift is the vacuum step of a blank, which is the same stack with a layer of HfO₂, less this stack's.", "check_against_measurements": "This method missed its check: for six elements, differences between mean shifts were 0.32 V off, where 0.25 was allowed and predicting no change gives 0.44. That supports a large change's direction, and not its size. The other quantities are unchecked. No measured shift was compared for V. No measured shift was compared for Zr.", "limits": "There is no silicon channel, gate metal or fixed charge, and the layer was put at the interface by hand. The potentials have no explicit long-range electrostatics. PET-MAD's energies favour large dipoles more than r²SCAN's do, so it probably exaggerates differences between layers. The slab's free faces can set its gap. The melt's height is fixed by an assumed volume for each oxide, which the added thickness mostly repeats.", "note": "This is one small glass. Its step scatters from glass to glass by 0.6 to 1.2 V, depending on the layer, so only the mean of many is a prediction. A state's shares are as the DFT code divides it among the atoms, and another division would give other shares.", "zero_of_the_shifts": "The blank only adds HfO₂ to HfO₂, which should shift nothing, yet its vacuum step lies 0.26 ± 0.05 V from that of the stack with no layer, for an unknown cause. So the zero of these shifts is unsure by about that much, and those from the blank were mostly more negative than the measured ones. This layer's mean shift is negative from the blank and positive from the stack with no layer, so the calculation doesn't show which way it moves a threshold.", "threshold_shift_of_all_cells_V": {"mean": -0.211, "standard_error": 0.069, "cells": 127, "mean_from_the_stack_with_no_layer": 0.052}, "r2SCAN": {"vacuum_step_hafnia_less_silica_eV": -1.795, "slab_gap_eV": 2.167, "highest_filled_state_shares": {"O": 0.96, "Si": 0.04, "Hf": 0.0, "V": 0.0, "Zr": 0.0}, "lowest_empty_state_shares": {"O": 0.24, "Si": 0.03, "Hf": 0.0, "V": 0.73, "Zr": 0.0}, "threshold_shift_V": 1.047, "largest_force_left_eV_per_angstrom": 1.058, "dopants": {"V": {"effective_coordination_number": 3.56, "oxygen_bond_angstrom": 1.709, "share_of_its_oxygens_on_Si": 0.25, "share_of_its_oxygens_on_Hf": 0.31}, "Zr": {"effective_coordination_number": 5.2, "oxygen_bond_angstrom": 2.083, "share_of_its_oxygens_on_Si": 0.48, "share_of_its_oxygens_on_Hf": 0.38}}, "Si_O_Si_bridges": 41, "oxygens_on_one_Si": 14, "O_O_bonds": 0}, "structure_from_the_learned_potentials": {"cell_angstrom": [10.5, 10.5, 29.0], "elements": "O Si Si O Si Si O O O O O O O O Si Si O Si O O Si O Si O O O O O O O O O Si Si Si Si O Si O O O O O O O O O Si Si Si O O Si O Si Si Si O O Si O Si O O O O O O O O Si O O O O Hf O Hf Hf O O Hf O O Hf O O O O O O O O O Hf O O O O Hf Hf O Hf Hf Hf O O Hf O Hf O O Hf Hf Hf O Hf O Hf Hf O Hf O O O O O O O O O O O O Hf O O Hf O O Hf Hf O O O V O Zr O O O O O O O O O V Zr O O O O V Zr O O O Zr V", "tags": "00111101010010011110101010000111100000111001111110000100010111100000100121211221211121122222111212121221122221222221121211111112212111122221121211111111111111111111111111", "positions_angstrom": [[3.792, 8.636, 7.441], [7.759, 6.128, 5.708], [8.826, 1.066, 8.977], [9.786, 8.21, 14.165], [10.494, 8.79, 8.7], [1.884, 9.633, 10.905], [2.529, 9.743, 5.511], [4.03, 5.168, 9.634], [0.84, 8.974, 7.315], [9.644, 7.444, 8.599], [9.82, 1.981, 7.843], [0.315, 0.647, 5.823], [1.068, 8.672, 9.923], [5.934, 2.507, 5.417], [5.158, 8.145, 8.182], [6.284, 0.286, 12.723], [7.378, 4.124, 11.486], [3.092, 1.305, 8.838], [4.746, 0.804, 12.693], [5.305, 6.587, 7.799], [2.64, 3.08, 15.571], [7.894, 6.068, 7.319], [5.835, 7.992, 11.195], [7.062, 10.428, 5.371], [6.119, 2.554, 9.894], [6.581, 5.103, 5.259], [7.075, 1.338, 7.569], [5.059, 8.904, 5.134], [7.426, 7.683, 5.298], [4.552, 8.813, 16.664], [4.415, 6.383, 14.904], [7.282, 0.33, 9.542], [7.929, 5.628, 11.152], [0.003, 4.905, 5.846], [1.467, 10.311, 6.596], [2.9, 5.617, 5.64], [6.392, 8.9, 7.439], [5.436, 4.038, 5.725], [0.949, 10.057, 12.242], [4.914, 7.227, 12.322], [8.774, 2.228, 10.139], [0.161, 3.307, 5.693], [8.515, 2.015, 5.52], [6.894, 6.829, 10.726], [2.52, 3.995, 14.195], [3.116, 9.076, 11.761], [2.879, 2.855, 9.256], [7.389, 2.593, 10.968], [6.115, 1.294, 8.88], [7.073, 1.446, 5.951], [10.377, 5.223, 7.445], [4.625, 1.343, 8.149], [3.629, 8.592, 5.805], [8.813, 5.327, 9.776], [6.535, 8.962, 5.8], [9.963, 1.967, 6.223], [4.356, 5.309, 8.064], [1.849, 4.314, 11.205], [9.2, 5.596, 5.125], [3.229, 3.977, 10.336], [2.604, 0.394, 10.094], [4.916, 7.559, 13.917], [9.664, 10.166, 8.994], [1.372, 5.433, 5.172], [4.016, 4.548, 5.053], [2.956, 5.472, 7.266], [5.168, 4.098, 7.34], [2.117, 0.875, 7.67], [1.274, 3.497, 16.423], [3.246, 7.139, 5.233], [9.157, 5.873, 8.298], [7.191, 1.509, 12.143], [4.46, 7.421, 23.947], [0.944, 6.296, 19.958], [0.963, 10.236, 23.902], [6.078, 10.407, 19.858], [4.377, 9.11, 20.215], [0.962, 3.616, 22.412], [4.463, 8.867, 22.424], [2.547, 9.125, 18.176], [6.215, 5.031, 21.93], [2.889, 5.198, 19.868], [4.574, 3.842, 20.305], [6.708, 1.558, 18.878], [4.462, 3.615, 22.414], [9.662, 5.296, 15.363], [7.906, 2.693, 16.595], [6.214, 10.28, 21.94], [0.962, 4.981, 23.887], [7.96, 10.235, 23.901], [7.964, 4.982, 23.887], [2.713, 5.029, 21.931], [7.969, 3.977, 20.273], [8.036, 9.522, 20.208], [2.657, 10.466, 19.796], [7.96, 2.177, 23.942], [9.896, 8.956, 18.349], [7.96, 7.422, 23.945], [2.768, 1.499, 15.197], [6.211, 6.277, 23.517], [8.115, 7.941, 18.302], [4.46, 2.175, 23.945], [0.962, 8.869, 22.427], [0.979, 2.623, 18.624], [4.539, 2.493, 18.247], [2.713, 2.501, 22.129], [9.712, 7.754, 22.135], [7.962, 8.868, 22.426], [9.711, 10.281, 21.945], [6.221, 5.12, 19.721], [6.211, 7.754, 22.134], [2.712, 10.282, 21.942], [9.711, 6.276, 23.517], [9.71, 1.034, 23.526], [2.712, 6.277, 23.517], [1.026, 9.049, 20.274], [9.598, 5.16, 19.784], [0.962, 2.177, 23.941], [9.926, 10.326, 19.846], [6.212, 1.03, 23.524], [4.821, 0.888, 16.967], [1.022, 7.559, 18.451], [4.29, 9.052, 14.206], [6.31, 8.97, 18.479], [2.382, 1.144, 17.956], [2.779, 3.619, 18.615], [10.07, 4.049, 18.111], [9.711, 2.502, 22.131], [4.466, 10.233, 23.899], [7.81, 0.012, 16.884], [4.463, 4.981, 23.887], [4.35, 1.108, 19.809], [4.622, 6.377, 20.077], [1.025, 1.133, 20.108], [4.471, 7.824, 18.509], [9.713, 5.029, 21.929], [6.21, 2.502, 22.13], [7.961, 3.616, 22.412], [2.713, 7.755, 22.134], [5.841, 4.005, 18.039], [3.164, 10.367, 16.516], [2.712, 1.032, 23.524], [7.885, 6.486, 19.719], [0.962, 7.422, 23.946], [6.711, 0.033, 14.264], [0.224, 9.629, 13.953], [1.779, 9.646, 14.898], [5.45, 5.207, 16.231], [9.735, 6.428, 17.997], [6.404, 9.373, 11.856], [7.035, 5.264, 15.204], [9.883, 0.371, 14.437], [2.876, 6.576, 18.341], [8.55, 6.148, 12.557], [4.05, 3.444, 11.683], [5.866, 6.488, 17.793], [2.078, 1.844, 12.594], [2.538, 3.395, 12.573], [6.414, 9.401, 15.831], [6.504, 7.827, 14.305], [7.873, 7.921, 16.343], [5.104, 8.399, 9.771], [9.635, 1.387, 18.493], [0.153, 5.125, 16.652], [8.271, 6.718, 14.457], [0.836, 3.8, 20.3], [4.023, 3.563, 16.287], [1.191, 6.413, 16.57], [3.092, 10.416, 13.261], [8.023, 1.515, 17.637]]}, "structure_after_r2SCAN": {"cell_angstrom": [10.5, 10.5, 29.0], "elements": "O Si Si O Si Si O O O O O O O O Si Si O Si O O Si O Si O O O O O O O O O Si Si Si Si O Si O O O O O O O O O Si Si Si O O Si O Si Si Si O O Si O Si O O O O O O O O Si O O O O Hf O Hf Hf O O Hf O O Hf O O O O O O O O O Hf O O O O Hf Hf O Hf Hf Hf O O Hf O Hf O O Hf Hf Hf O Hf O Hf Hf O Hf O O O O O O O O O O O O Hf O O Hf O O Hf Hf O O O V O Zr O O O O O O O O O V Zr O O O O V Zr O O O Zr V", "tags": "00111101010010011110101010000111100000111001111110000100010111100000100121211221211121122222111212121221122221222221121211111112212111122221121211111111111111111111111111", "positions_angstrom": [[3.792, 8.636, 7.441], [7.759, 6.128, 5.708], [8.882, 1.064, 9.002], [10.527, 7.778, 13.815], [10.521, 8.774, 8.709], [2.023, 9.549, 10.839], [2.529, 9.743, 5.511], [4.022, 5.124, 9.63], [0.84, 8.974, 7.315], [9.633, 7.445, 8.634], [9.82, 1.981, 7.843], [0.315, 0.647, 5.823], [1.159, 8.618, 9.87], [5.934, 2.507, 5.417], [5.158, 8.145, 8.182], [6.517, 0.232, 12.641], [7.427, 4.134, 11.495], [3.106, 1.301, 8.822], [4.942, 0.574, 12.522], [5.305, 6.587, 7.799], [3.66, 2.826, 15.486], [7.894, 6.068, 7.319], [6.046, 7.994, 11.185], [7.062, 10.428, 5.371], [6.206, 2.592, 9.86], [6.581, 5.103, 5.259], [7.075, 1.338, 7.569], [5.059, 8.904, 5.134], [7.426, 7.683, 5.298], [5.755, 8.624, 16.481], [5.136, 6.329, 15.012], [7.324, 0.361, 9.536], [8.049, 5.587, 11.102], [0.003, 4.905, 5.846], [1.467, 10.311, 6.596], [2.9, 5.617, 5.64], [6.392, 8.9, 7.439], [5.436, 4.038, 5.725], [1.091, 10.093, 12.111], [5.262, 7.34, 12.47], [8.86, 2.234, 10.148], [0.161, 3.307, 5.693], [8.515, 2.015, 5.52], [7.037, 6.795, 10.681], [3.571, 3.802, 14.145], [3.212, 8.911, 11.712], [2.772, 2.84, 9.221], [7.471, 2.617, 10.944], [6.138, 1.318, 8.873], [7.073, 1.446, 5.951], [10.377, 5.223, 7.445], [4.625, 1.343, 8.149], [3.629, 8.592, 5.805], [8.873, 5.226, 9.727], [6.535, 8.962, 5.8], [9.963, 1.967, 6.223], [4.356, 5.309, 8.064], [2.079, 4.271, 11.432], [9.2, 5.596, 5.125], [3.253, 3.901, 10.309], [2.755, 0.329, 10.077], [5.437, 7.622, 14.075], [9.721, 10.162, 9.042], [1.372, 5.433, 5.172], [4.016, 4.548, 5.053], [2.956, 5.472, 7.266], [5.168, 4.098, 7.34], [2.117, 0.875, 7.67], [2.29, 3.231, 16.304], [3.246, 7.139, 5.233], [9.157, 5.873, 8.298], [7.31, 1.55, 12.135], [5.618, 7.326, 23.766], [2.074, 6.215, 19.709], [2.121, 10.14, 23.722], [7.217, 10.303, 19.687], [5.52, 8.999, 20.041], [2.12, 3.52, 22.232], [5.621, 8.772, 22.244], [3.695, 8.99, 17.95], [7.372, 4.935, 21.75], [3.989, 5.098, 19.692], [5.713, 3.72, 20.123], [7.807, 1.494, 18.757], [5.62, 3.519, 22.234], [10.504, 5.235, 15.285], [9.075, 2.554, 16.448], [7.372, 10.185, 21.76], [2.12, 4.886, 23.706], [9.118, 10.139, 23.721], [9.122, 4.886, 23.707], [3.87, 4.934, 21.751], [9.104, 3.889, 20.086], [9.188, 9.404, 20.01], [3.795, 10.357, 19.605], [9.118, 2.082, 23.762], [11.066, 8.826, 18.153], [9.118, 7.326, 23.765], [3.784, 1.247, 15.09], [7.369, 6.182, 23.336], [9.244, 7.87, 18.108], [5.618, 2.08, 23.765], [2.12, 8.773, 22.247], [2.104, 2.513, 18.469], [5.628, 2.361, 18.166], [3.871, 2.405, 21.949], [10.87, 7.659, 21.955], [9.12, 8.773, 22.245], [10.869, 10.186, 21.765], [7.339, 5.01, 19.525], [7.369, 7.659, 21.954], [3.869, 10.186, 21.762], [10.869, 6.18, 23.337], [10.868, 0.938, 23.346], [3.87, 6.181, 23.336], [2.194, 8.947, 20.093], [10.707, 5.083, 19.612], [2.12, 2.082, 23.761], [11.09, 10.196, 19.67], [7.369, 0.934, 23.343], [5.992, 0.614, 16.926], [2.168, 7.408, 18.156], [4.445, 8.978, 14.396], [7.424, 8.846, 18.321], [3.575, 1.056, 17.825], [3.899, 3.527, 18.463], [11.141, 3.944, 17.97], [10.869, 2.407, 21.951], [5.624, 10.138, 23.718], [8.98, -0.118, 16.907], [5.621, 4.885, 23.707], [5.488, 0.991, 19.72], [5.731, 6.272, 19.934], [2.172, 1.022, 19.946], [5.61, 7.69, 18.372], [10.871, 4.934, 21.749], [7.368, 2.406, 21.95], [9.119, 3.521, 22.232], [3.87, 7.66, 21.954], [6.899, 3.88, 17.863], [4.379, 10.175, 16.313], [3.87, 0.936, 23.344], [9.008, 6.406, 19.515], [2.12, 7.326, 23.766], [6.929, 0.016, 14.196], [0.449, 9.444, 13.754], [1.902, 9.806, 14.706], [6.269, 5.08, 16.15], [10.815, 6.32, 17.783], [6.754, 9.348, 11.765], [7.779, 5.048, 15.029], [9.67, -0.199, 14.283], [4.036, 6.424, 18.107], [8.839, 6.082, 12.406], [4.197, 3.124, 11.454], [6.959, 6.336, 17.67], [2.263, 1.776, 12.871], [2.927, 3.246, 12.64], [7.485, 9.441, 15.784], [7.095, 7.856, 14.288], [8.871, 7.816, 16.15], [5.212, 8.37, 9.79], [10.764, 1.297, 18.381], [1.093, 4.996, 16.479], [8.853, 6.581, 14.325], [1.99, 3.729, 20.122], [5.059, 3.289, 16.175], [2.244, 6.2, 16.36], [3.272, 10.302, 13.208], [9.158, 1.439, 17.556]]}, "run_times": ["melt and quench of 2 cells with the learned potential PET-MAD, 64 runs (170 atoms): 2,926 to 6,431 s each on 4 vCPUs (AMD EPYC, Intel Xeon).", "r²SCAN relaxation, 128 runs (170 atoms): 110 to 1,240 s each on 16 vCPUs (AMD EPYC, Intel Xeon).", "HSE06 single point, 3 runs (170 atoms): 637 to 2,384 s each on 16 vCPUs (AMD EPYC, Intel Xeon)."]}